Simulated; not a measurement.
{"formula": "InP", "space_group": "F-43m", "property": "a calculation that gave no result", "of": {"calculation": "a search for hops in a learned potential", "settings": {"ion": "P", "by": "interstitial"}}, "method": {"name": "a search for hops in a learned potential, for the crystal as relaxed in r²SCAN+rVV10", "program": "UPET 0.3.1, and the DFT code"}, "caution": "The crystal's structure or ground state is in some doubt; see the notes after the results.", "structure": {"cell": {"a": 5.886}, "sites": [["In", "4a", 0, 0, 0], ["P", "4c", 0.25, 0.25, 0.25]], "relaxed_in": "r²SCAN+rVV10", "starting_structure": "a measured one from the Crystallography Open Database"}, "ground_state": {"method": "r²SCAN+rVV10", "program": "dft", "energy_above_hull_meV_per_atom": 0, "magnetic_order": "none"}, "notes_on_the_results": {"notes": ["No barrier is given for interstitial P, since the search in the learned potential failed to reach the saddle of a hop that may decide the barrier, and a second search, in PET-OMat, gave no sound path either. So DFT had no sound path to calculate. The search ran in the learned potential PET-MAD, in a supercell of 54 atoms that repeats every 12.5 Å, with the crystal's lattice held. The interstitial and its saddles were then relaxed again in a cell of 324 atoms (21.6 Å), whose energies are given. The potential has no notion of charge. The interstitial can rest in several forms. Form A is a pair of P atoms 2.13 Å apart that share one P site. Form B, which is as low, is a pair of P atoms 2.07 Å apart that share one P site. Energies are counted from the interstitial's lowest form. The interstitial's lowest hops are one from form A to form B, in which 3 atoms move together, by 2.14, 1.16 and 0.77 Å, with its saddle at 0.34 eV; one from form A to form A, in which 3 atoms move together, by 2.03, 1.18 and 1.16 Å, at 0.37 eV. Of 26 candidate hops, 9 were followed to a saddle, and 7 of those proved to be several hops in a row. As the potential relaxes them, without DFT, the hops that it followed to a saddle cross the crystal in all three directions at 0.37 eV, which is at best an upper limit. That figure doesn't count as a value. Halfway along, and roughly relaxed by the potential in the smaller cell, one hop whose saddle wasn't reached lies at 0.36 eV. The search broke down there, so that is no result. Every barrier, place, length and energy here, but the perfect crystal's, comes from structures that the learned potential relaxed and DFT didn't. Fixed settings of the search for hops, unless a run says otherwise: BFGS relaxes the defect's forms to 0.015 eV/Å or for 150 steps, whichever comes first. A band starts with 5 to 9 images between its ends, and has springs of 1 eV/Å² and the improved tangent. FIRE moves it to 0.3 eV/Å or for 25 steps, and then, with its top image climbing and looser limits for the others, to 0.04 eV/Å or for 80 steps. A band that passes a resting place is split there. A top image that hasn't settled is then moved on its own, by BFGS. A hop is given up if its ends relax to other places, if over 0.12 eV/Å is left on its top image, or if an atom jumps over 2.2 Å between images. In a larger cell BFGS relaxes each form and saddle to 0.01 eV/Å or for 110 steps, with a saddle kept from moving along its band. Any band still running 120 minutes into the search is stopped, and so is any relaxation at 180 minutes. Within one search, any second potential only recalculates the energies, with no atom moved, and its figures aren't given here.", "The remaining notes are on the crystal's structure and ground state.", "At its size, the gap in r²SCAN+rVV10 is typically 20 to 40% too narrow, by our tests, and can be under half the real one."]}, "run_times": {"this_calculation": ["The learned potential PET-MAD, relaxations and nudged elastic bands for an interstitial's hops (55 atoms, at least 9 paths, minima and saddles relaxed again with 325 atoms): 50 min on 16 vCPUs (AMD EPYC).", "The learned potential PET-OMat, relaxations and nudged elastic bands for an interstitial's hops (55 atoms, at least 6 paths, minima and saddles relaxed again with 325 atoms): 4.6 min on 16 vCPUs (Intel Xeon).", "Together these used 14 vCPU-hours."]}}